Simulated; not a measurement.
{"material": "BaMo3Se3", "space_group": "P6_3/m (176)", "method": "Plane-wave PAW DFT in our DFT code, on a perfect, fully ordered crystal, which may really be disordered, or stable only at another pressure or temperature. The main method, r²SCAN, relaxed it at 0 K within its space group, and searched its primitive cell for a lower electronic or magnetic state. Its Fermi surface is in r²SCAN, PBEsol, LAK (the meta-GGA of Lebeda, Aschebrock and Kümmel), HSE06 and r²SCAN with spin–orbit coupling, all from that structure and any moments, with no further search. Spin–orbit coupling is left out unless it's named. The interpolated bands were cut into sheets at a row of energies, for a thermal mean at 295 K, and Chambers's formula was summed over the electrons' semiclassical orbits on them, without magnetic breakdown. Except in any section on phonons, the scattering isn't calculated. Every state is assumed to have either the same mean free path λ or the same relaxation time, whose size then cancels from the weak-field Hall coefficient. The Hall tensors for assumed scattering in r²SCAN, PBEsol, LAK, HSE06 and r²SCAN with spin–orbit coupling, at 295 and 0 K, and any bands' parts of them, come instead from further runs, in which our own code summed the weak-field limit of Chambers's formula over the sheets' triangles, with no orbits. Those sheets were cut at the usual accuracy. In r²SCAN, PBEsol, LAK and r²SCAN with spin–orbit coupling that sum took a denser row of energies, since its terms change sharply with energy.", "definitions": "The Hall tensor R is that of E = (R B) × J, and is negative for electrons. Its mean is a third of its trace. The Hall density is 1/|eR|, from that mean, and counts the carriers only for a single round pocket. ρλ is the resistivity times an equal path, and its mean is that of the mean conductivity. The Hall mobility is the size of the mean R over the mean resistivity, so in an anisotropic metal it mixes directions. It's left out where the anisotropy is extreme, or puts it above the mobility for every choice of axes. The ballistic conductance is per area of the named plane. x lies along a, y in the plane of a and b, and z at right angles to both.", "tests": "Our tests, as shares of a Hall tensor's largest component (or of 0.5e-10 m³/C, if that is more), for assumed scattering: in the main method, finer meshes and sheets moved about 4,000 metals' tensors at 0 K by a median 0.3%, about one in 100 by over 10%, and the worst by 56%. Our own sum over the triangles stands in for the orbits where the usual sheets failed, where ρλ differs over tenfold between directions, or where the tensors at 0 and 295 K lie very far apart. In PBEsol, VASP with BoltzTraP2 repeated 131 cells of up to 8 atoms within a median 2.5% for equal paths and 5% for equal times, though a tenth were over about 20% off, and the worst 73%. The finer settings moved the mean transverse magnetoresistance at 100 T nm by a median 0.3% of itself and up to 20%, where it's over 0.001%. HSE06's k-mesh is twice as coarse as the others', and neither it nor the phonons' meshes were tested.", "lab_check": "Our Hall coefficients missed their lab check, which was fixed beforehand for equal paths. In 15 nonmagnetic compounds at room temperature, two of them silicides and none an aluminide, the main method's differed from the measured ones by a median 59%, with one sign wrong, and 5 of 14 elements' signs were wrong too. For equal times the compounds' differed by 57%, with no sign wrong. With the phonons' own scattering they differed by 39%, with no sign wrong, in the 14 that gave a value. Most of the measurements are of films or were read off figures, and three doubtful ones were left out. Other studies of three of our worst misses, which we looked for only afterwards, differ from those used by up to tenfold and lie nearer to ours, so these figures may overstate our errors up to twofold.", "doubts": ["Some of these results are doubtful; see the notes after them."], "with_the_phonons'_scattering": "Its phonons weren't calculated, so its stability is unchecked too.", "Hall_coefficient_at_295_K_for_assumed_scattering_1e-10_m3_C": {"r²SCAN": {"equal_mean_free_paths": {"field along a": -7.33, "field along c": -10.7, "mean": -8.44}, "equal_relaxation_times": {"field along a": -2.14, "field along c": 49.0, "mean": 14.9}}, "PBEsol": {"equal_mean_free_paths": {"field along a": -6.25, "field along c": -1.02, "mean": -4.51}, "equal_relaxation_times": {"field along a": -3.46, "field along c": 16.8, "mean": 3.29}}, "LAK": {"equal_mean_free_paths": {"field along a": -9.08, "field along c": -166.0, "mean": -61.5}, "equal_relaxation_times": {"field along a": -5.5, "field along c": 106.0, "mean": 31.5}}, "HSE06": {"equal_mean_free_paths": {"field along a": -12.1, "field along c": -183.0, "mean": -69.2}, "equal_relaxation_times": {"field along a": -3.56, "field along c": 50.4, "mean": 14.4}}, "r²SCAN with spin–orbit coupling": {"equal_mean_free_paths": {"field along a": -7.41, "field along c": -12.9, "mean": -9.24}, "equal_relaxation_times": {"field along a": -3.01, "field along c": 51.8, "mean": 15.2}}}, "its_mean_for_equal_paths": {"sign": "All 5 methods with a value have it negative, though they share that assumption.", "range_across_methods_1e-10_m3_C": 64.7, "as_percent_of_their_mean_size": 210.0, "equal_times_give_the_opposite_sign_in": ["r²SCAN", "PBEsol", "LAK", "HSE06", "r²SCAN with spin–orbit coupling"]}, "by_band_in_r²SCAN_for_equal_paths": {"about": "The bands near the Fermi level, upwards in energy, but for those with next to no part. Two that a screw axis sticks together on a face of the zone count as one.", "bands": [{"percent_of_the_conductivity": 55.9, "part_of_the_mean_Hall_coefficient_1e-10_m3_C": 0.03}, {"percent_of_the_conductivity": 44.1, "part_of_the_mean_Hall_coefficient_1e-10_m3_C": -8.44}, {"percent_of_the_conductivity": 0.0, "part_of_the_mean_Hall_coefficient_1e-10_m3_C": -0.024}]}, "magnetoresistance": {"about": "The rise of the resistivity in a field, in % and to no finer than 0.001, for equal paths. It depends only on the field times the path. A mean is over fields and currents along x, y and z. These values have no lab check.", "transverse_mean": {"r²SCAN": {"100 T nm": 2.1, "1000 T nm": 59.0}, "PBEsol": {"100 T nm": 2.7, "1000 T nm": 59.0}, "LAK": {"100 T nm": 2.1, "1000 T nm": 75.0}, "HSE06": {"100 T nm": 2.2, "1000 T nm": 86.0}, "r²SCAN with spin–orbit coupling": {"100 T nm": 1.9, "1000 T nm": 58.0}}, "longitudinal_mean": {"r²SCAN": {"100 T nm": 0.93, "1000 T nm": 22.0}, "PBEsol": {"100 T nm": 1.3, "1000 T nm": 23.0}, "LAK": {"100 T nm": 0.84, "1000 T nm": 24.0}, "HSE06": {"100 T nm": 0.69, "1000 T nm": 19.0}, "r²SCAN with spin–orbit coupling": {"100 T nm": 0.74, "1000 T nm": 20.0}}, "in_r²SCAN_at_100_T_nm": {"field along x": {"current along x": 1.4, "current along y": 3.3, "current along z": 0.06}, "field along y": {"current along x": 3.4, "current along y": 1.3, "current along z": 0.059}, "field along z": {"current along x": 2.9, "current along y": 2.9, "current along z": 0.027}}}, "Fermi_surface": {"r²SCAN": {"rho_lambda_1e-16_ohm_m2": {"along a": 173.0, "along c": 14.9, "mean": 38.1}, "mean_speed_1e5_m_s": 5.23, "ballistic_conductance_1e15_S_m2": {"(0001)": 0.345, "(10-10)": 0.0563, "(11-20)": 0.0558, "(10-11)": 0.31}}, "PBEsol": {"rho_lambda_1e-16_ohm_m2": {"along a": 75.2, "along c": 14.5, "mean": 31.4}, "mean_speed_1e5_m_s": 3.94, "ballistic_conductance_1e15_S_m2": {"(0001)": 0.368, "(10-10)": 0.114, "(11-20)": 0.113, "(10-11)": 0.343}}, "LAK": {"rho_lambda_1e-16_ohm_m2": {"along a": 691.0, "along c": 15.2, "mean": 43.6}, "mean_speed_1e5_m_s": 6.14, "ballistic_conductance_1e15_S_m2": {"(0001)": 0.333, "(10-10)": 0.0227, "(11-20)": 0.0222, "(10-11)": 0.291}}, "HSE06": {"rho_lambda_1e-16_ohm_m2": {"along a": 353.0, "along c": 15.0, "mean": 41.4}, "mean_speed_1e5_m_s": 6.89, "ballistic_conductance_1e15_S_m2": {"(0001)": 0.34, "(10-10)": 0.0314, "(11-20)": 0.0311, "(10-11)": 0.299}}, "r²SCAN with spin–orbit coupling": {"rho_lambda_1e-16_ohm_m2": {"along a": 174.0, "along c": 14.8, "mean": 38.0}, "mean_speed_1e5_m_s": 5.11, "ballistic_conductance_1e15_S_m2": {"(0001)": 0.346, "(10-10)": 0.0554, "(11-20)": 0.055, "(10-11)": 0.311}}}, "at_0_K": {"Hall_coefficient_1e-10_m3_C": {"r²SCAN": {"equal_mean_free_paths": {"field along a": -10.4, "field along c": -141.0, "mean": -53.8}, "equal_relaxation_times": {"field along a": -1.41, "field along c": -13.4, "mean": -5.42}}, "LAK": {"equal_mean_free_paths": {"field along a": -0.192, "field along c": 131.0, "mean": 43.6}, "equal_relaxation_times": {"field along a": -9.21, "field along c": 108.0, "mean": 29.9}}, "HSE06": {"equal_mean_free_paths": {"field along a": -17.2, "field along c": -765.0, "mean": -266.0}, "equal_relaxation_times": {"field along a": -4.31, "field along c": -176.0, "mean": -61.5}}}, "largest_change_of_a_component_with_finer_meshes_and_sheets_in_r²SCAN": {"equal_mean_free_paths": {"1e-10_m3_C": 8.9, "percent_of_the_largest_component": 6.3}, "equal_relaxation_times": {"1e-10_m3_C": 0.77, "percent_of_the_largest_component": 5.7}}}, "copper_calculated_likewise": {"Hall_coefficient_at_295_K_1e-10_m3_C": {"with_the_phonons'_scattering": {"r²SCAN": -0.399, "PBEsol": -0.389, "RPBE": -0.477}, "equal_mean_free_paths": {"r²SCAN": -0.357, "PBEsol": -0.358, "LAK": -0.35, "HSE06": -0.375}, "equal_relaxation_times": {"r²SCAN": -0.452, "PBEsol": -0.453, "LAK": -0.444, "HSE06": -0.472}}, "transverse_magnetoresistance_at_100_T_nm_percent": {"r²SCAN": 0.027, "PBEsol": 0.027, "LAK": 0.027, "HSE06": 0.028}}, "structure_in_r²SCAN": {"conventional_cell": {"lengths_A": [9.0358, 9.0358, 4.4978], "angles_deg": [90.0, 90.0, 120.0]}, "primitive_vectors_A": [[9.0358, 0.0, 0.0], [-4.5179, 7.8252, 0.0], [0.0, 0.0, 4.4978]], "fractional_sites": [["Ba", 0.3333, 0.6667, 0.25], ["Ba", 0.6667, 0.3333, 0.75], ["Mo", 0.0352, 0.1831, 0.25], ["Mo", 0.8169, 0.8522, 0.25], ["Mo", 0.1478, 0.9648, 0.25], ["Mo", 0.9648, 0.8169, 0.75], ["Mo", 0.1831, 0.1478, 0.75], ["Mo", 0.8522, 0.0352, 0.75], ["Se", 0.3725, 0.3007, 0.25], ["Se", 0.6993, 0.0718, 0.25], ["Se", 0.9282, 0.6275, 0.25], ["Se", 0.6275, 0.6993, 0.75], ["Se", 0.3007, 0.9282, 0.75], ["Se", 0.0718, 0.3725, 0.75]]}, "notes_on_the_results": {"doubts": ["In HSE06 the program warned of a possible lower state, with a gap or unpaired spins, though true metals can get that warning too. None was searched for.", "The mean Hall coefficient's sign depends on the scattering: r²SCAN's for equal paths is the opposite of that for equal times, and so may be wrong.", "At 0 K, finer settings move r²SCAN's Hall tensor for equal paths and times by over 5% of its largest component.", "In r²SCAN its ρλ differs 12-fold between directions, so a polycrystal's Hall coefficient can lie far from this mean.", "In LAK and HSE06 it conducts so poorly in some direction that the Hall components with the current or the Hall voltage along it, and so their mean, may be numerically unsure.", "In HSE06 the Hall tensor's terms change sharply with energy, which our row of energies may not resolve, so at 295 K it may be 10% off or more."]}, "run_times": ["r²SCAN relaxation of the crystal, with a search for lower electronic states, in our DFT code (14 atoms): 195 s on 32 vCPUs (Intel Xeon).", "r²SCAN Fermi sheets at 295 K, with their orbits in a magnetic field, in our DFT code (14 atoms): 72 s on 16 vCPUs (AMD EPYC).", "r²SCAN Fermi sheets at 0 K, with their orbits in a magnetic field, in our DFT code, 2 runs (14 atoms): 46 to 70 s each on 16 vCPUs (AMD EPYC, Intel Xeon).", "PBEsol Fermi sheets at 295 K, with their orbits in a magnetic field, in our DFT code (14 atoms): 173 s on 16 vCPUs (Intel Xeon).", "LAK Fermi sheets at 295 K, with their orbits in a magnetic field, in our DFT code (14 atoms): 143 s on 16 vCPUs (Intel Xeon).", "LAK Fermi sheets at 0 K, with their orbits in a magnetic field, in our DFT code (14 atoms): 45 s on 16 vCPUs (Intel Xeon).", "HSE06 Fermi sheets at 295 K, with their orbits in a magnetic field, in our DFT code (14 atoms): 174 s on 16 vCPUs (Intel Xeon).", "HSE06 Fermi sheets at 0 K, with their orbits in a magnetic field, in our DFT code (14 atoms): 65 s on 16 vCPUs (AMD EPYC).", "r²SCAN with spin–orbit coupling Fermi sheets at 295 K, with their orbits in a magnetic field, in our DFT code (14 atoms): 165 s on 16 vCPUs (AMD EPYC).", "r²SCAN Fermi sheets at 295 K, for the sum over their triangles, in our DFT code, 2 runs (14 atoms): 64 to 350 s each on 16 vCPUs (AMD EPYC, Intel Xeon).", "PBEsol Fermi sheets at 295 K, for the sum over their triangles, in our DFT code, 2 runs (14 atoms): 116 to 501 s each on 16 vCPUs (AMD EPYC, Intel Xeon).", "LAK Fermi sheets at 295 K, for the sum over their triangles, in our DFT code, 2 runs (14 atoms): 89 to 219 s each on 16 vCPUs (AMD EPYC).", "HSE06 Fermi sheets at 295 K, for the sum over their triangles, in our DFT code (14 atoms): 228 s on 16 vCPUs (AMD EPYC).", "r²SCAN with spin–orbit coupling Fermi sheets at 295 K, for the sum over their triangles, in our DFT code, 2 runs (14 atoms): 472 to 2,476 s each on 16 vCPUs (AMD EPYC, Intel Xeon).", "r²SCAN Fermi sheets at 0 K, for the sum over their triangles, in our DFT code (14 atoms): 48 s on 16 vCPUs (AMD EPYC)."]}